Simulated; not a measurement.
{"material": "amorphous Nb₀.₆Si₀.₄O₂.₃ on monolayer MoTe₂", "family": "amorphous insulators on monolayer channels", "design": {"channel": "MoTe2", "host": "Nb", "guest": "Si", "share": 0.4, "nitrogen": 0}, "what": "one cell of amorphous Nb₀.₆Si₀.₄O₂.₃", "formula": "Nb18O69Si12", "method": "Quenched from the melt with the learned potential PET-MAD, which also gave the vibrations, and relaxed with its cell in r²SCAN (our DFT code). The gap with vibrations is from one snapshot, so its difference from the gap at rest is noisy. A gap is at Γ. It passes over one filled level for every 20 anions, and up to as many empty ones that are spread over fewer than ten atoms. The number of empty levels that are passed over is 0 in r²SCAN, 0 in HSE06, and in dielectric-dependent PBE0 0 at rest and 3 in the snapshot. So those four gaps may not all end on the same level. With no empty level passed over in each, and the same filled ones, the gaps would be 3.59, 4.64, 5.71 and 5.29 eV. Our DFT code is version 0.2.0, and VASP is version 6.6.1, in our patched build r10. PET-MAD gives forces in two ways, as the gradient of its energy and by a quicker direct prediction, which needn't agree with it. This cell was quenched with the gradient, and the glasses in the method's own check against measurements with the direct forces. The optical permittivity is from r²SCAN in VASP.", "check_against_measurements": {"summary": "This method failed its check, against 20 barriers for holes by photoemission on MoS₂ and WS₂ of one or more layers. A change of insulator was 1.31 eV off (root mean square), where 0.5 was allowed and predicting no change gives 1.28. The values were 1.0 eV off, and the worst, one each of TiO₂ and ZnO, 2.5 eV. Three changes of channel on silica were 0.95 eV off, against 0.57. Six conduction edges by internal photoemission were from 0.4 eV too low to 1.4 eV too high. These figures are from before hydrogen was tethered to the anions in the melt. The channel's gap, which the barrier for electrons subtracts, is unchecked, as are the density, the permittivity and the bonds.", "properties": {}}, "caveats": ["By our own rule, a cell is partly crystallised if its cations' strongest Bragg peak is over half a perfect crystal's. Glassy ones have 0.15 to 0.4 of it, and some lie between.", "The hybrid's gaps of these glasses can miss those of real films by about 2 eV either way. Silica's is 9.9 eV against a measured 8.9 (Afanas'ev and Stesmans, 2000)."], "quench_ps": 13.8, "partly_crystallised": false, "density_g_cm3": 3.41, "optical_permittivity_zz": 3.53, "gap_ev": {"r2scan": 3.588, "hse06": 4.639, "dielectric_dependent_pbe0": 5.713, "dielectric_dependent_pbe0_with_vibrations": 5.523}, "cations": {"Nb": {"anions_around": 5.333, "median_bond_angstrom": 1.94}, "Si": {"anions_around": 4.083, "median_bond_angstrom": 1.624}}, "largest_force_left_ev_angstrom": 0.111, "structure_from_learned_potential": {"lattice_angstrom": [[11.548, 0.0, 0.0], [0.0, 11.548, 0.0], [0.0, 0.0, 11.548]], "sites_fractional": [["O", 0.3324, 0.709, 0.68], ["O", 0.4483, 0.7871, 0.1914], ["O", 0.0707, 0.1928, 0.7991], ["Nb", 0.5441, 0.2366, 0.9563], ["Nb", 0.2361, 0.225, 0.3455], ["O", 0.7627, 0.833, 0.2547], ["Si", 0.9532, 0.2807, 0.3534], ["Nb", 0.7749, 0.1558, 0.1702], ["O", 0.2145, 0.5216, 0.4039], ["O", 0.2794, 0.1484, 0.7228], ["Si", 0.3149, 0.8207, 0.1516], ["O", 0.3564, 0.7202, 0.401], ["O", 0.6614, 0.5349, 0.0698], ["Nb", 0.3527, 0.0862, 0.0712], ["O", 0.0804, 0.2368, 0.3968], ["O", 0.8375, 0.0712, 0.0675], ["O", 0.8593, 0.2942, 0.4552], ["O", 0.3406, 0.3367, 0.4084], ["O", 0.6813, 0.1966, 0.5759], ["O", 0.2698, 0.7064, 0.0845], ["Nb", 0.3142, 0.0365, 0.603], ["Si", 0.2779, 0.5793, 0.6805], ["O", 0.7557, 0.4048, 0.6261], ["O", 0.9076, 0.3564, 0.8413], ["O", 0.0904, 0.5923, 0.2137], ["O", 0.9812, 0.4043, 0.2876], ["O", 0.9878, 0.5315, 0.4968], ["O", 0.2776, 0.9149, 0.4895], ["Nb", 0.5919, 0.9191, 0.2276], ["O", 0.3082, 0.9268, 0.0634], ["Si", 0.7956, 0.2797, 0.5787], ["O", 0.4836, 0.0576, 0.9681], ["Nb", 0.7369, 0.5651, 0.6658], ["O", 0.1967, 0.3419, 0.2212], ["Nb", 0.5987, 0.556, 0.9137], ["Si", 0.34, 0.469, 0.4532], ["Si", 0.2063, 0.193, 0.8366], ["O", 0.6654, 0.2248, 0.0525], ["O", 0.6452, 0.6027, 0.2855], ["Nb", 0.0756, 0.5983, 0.3757], ["O", 0.0866, 0.506, 0.8612], ["O", 0.446, 0.5921, 0.9756], ["Si", 0.2531, 0.8141, 0.3983], ["Si", 0.979, 0.2843, 0.7457], ["Nb", 0.4828, 0.6547, 0.311], ["Si", 0.023, 0.5144, 0.6341], ["O", 0.7525, 0.9874, 0.6228], ["O", 0.0227, 0.9085, 0.9702], ["O", 0.6214, 0.8962, 0.0712], ["O", 0.8553, 0.8006, 0.4814], ["O", 0.6852, 0.054, 0.2633], ["O", 0.2588, 0.9244, 0.7117], ["O", 0.6305, 0.9577, 0.8014], ["O", 0.2406, 0.119, 0.9516], ["O", 0.7505, 0.3554, 0.2202], ["O", 0.5517, 0.3912, 0.9082], ["Si", 0.3446, 0.5884, 0.0699], ["Nb", 0.7552, 0.7243, 0.3646], ["O", 0.9504, 0.6741, 0.9224], ["O", 0.2995, 0.5283, 0.8081], ["Si", 0.2132, 0.4582, 0.8921], ["O", 0.7102, 0.6206, 0.5218], ["O", 0.9144, 0.5653, 0.7059], ["O", 0.3364, 0.4895, 0.5908], ["O", 0.2419, 0.3246, 0.8679], ["O", 0.5815, 0.7968, 0.3611], ["O", 0.9109, 0.187, 0.261], ["O", 0.2677, 0.1351, 0.4834], ["O", 0.2438, 0.4922, 0.0302], ["O", 0.0446, 0.3773, 0.6592], ["O", 0.2755, 0.129, 0.2242], ["O", 0.4105, 0.84, 0.856], ["O", 0.891, 0.5149, 0.0826], ["O", 0.8623, 0.6132, 0.3054], ["O", 0.4022, 0.5629, 0.1958], ["O", 0.9736, 0.8651, 0.7203], ["O", 0.1919, 0.7613, 0.8507], ["Nb", 0.8372, 0.8512, 0.6343], ["Nb", 0.5571, 0.879, 0.9173], ["O", 0.5843, 0.1811, 0.7958], ["O", 0.767, 0.5345, 0.8711], ["O", 0.1414, 0.5894, 0.6467], ["O", 0.7567, 0.742, 0.7084], ["Nb", 0.6208, 0.0814, 0.6773], ["O", 0.6143, 0.7309, 0.9089], ["Nb", 0.9255, 0.5043, 0.9178], ["Nb", 0.0323, 0.8024, 0.8684], ["O", 0.4174, 0.2451, 0.0575], ["Nb", 0.0859, 0.4328, 0.1561], ["O", 0.1279, 0.7444, 0.4209], ["O", 0.8851, 0.2151, 0.6669], ["O", 0.4783, 0.0378, 0.6088], ["O", 0.0364, 0.3724, 0.0234], ["Nb", 0.7652, 0.5063, 0.1911], ["O", 0.4599, 0.5263, 0.4105], ["O", 0.2406, 0.8567, 0.265], ["O", 0.4697, 0.0167, 0.203], ["Si", 0.3, 0.8076, 0.776], ["O", 0.5934, 0.5621, 0.7425]]}, "structure_after_r2scan": {"lattice_angstrom": [[11.366, 0.35, -0.271], [0.35, 11.595, -0.007], [-0.271, -0.007, 11.519]], "sites_fractional": [["O", 0.3492, 0.7021, 0.6786], ["O", 0.4478, 0.7833, 0.1946], ["O", 0.0799, 0.1867, 0.7937], ["Nb", 0.5311, 0.2555, 0.951], ["Nb", 0.2093, 0.2295, 0.3537], ["O", 0.7619, 0.8472, 0.2822], ["Si", 0.9183, 0.2801, 0.3458], ["Nb", 0.7628, 0.1329, 0.1519], ["O", 0.2201, 0.5261, 0.4009], ["O", 0.2918, 0.1265, 0.734], ["Si", 0.3104, 0.8213, 0.1495], ["O", 0.366, 0.706, 0.3927], ["O", 0.6542, 0.5474, 0.0629], ["Nb", 0.3511, 0.0868, 0.0937], ["O", 0.0492, 0.2477, 0.4025], ["O", 0.8301, 0.0282, 0.0706], ["O", 0.8192, 0.2853, 0.4417], ["O", 0.3279, 0.3264, 0.4102], ["O", 0.6656, 0.2127, 0.5908], ["O", 0.2626, 0.7075, 0.0843], ["Nb", 0.3094, 0.028, 0.5989], ["Si", 0.303, 0.5725, 0.6713], ["O", 0.7579, 0.4132, 0.6234], ["O", 0.9209, 0.3564, 0.8323], ["O", 0.0826, 0.5838, 0.2255], ["O", 0.9147, 0.4078, 0.2796], ["O", 0.001, 0.5361, 0.5129], ["O", 0.3067, 0.9111, 0.4768], ["Nb", 0.5922, 0.9061, 0.2329], ["O", 0.3076, 0.9284, 0.063], ["Si", 0.7836, 0.2834, 0.5755], ["O", 0.4802, 0.0442, 0.9786], ["Nb", 0.7404, 0.5701, 0.6728], ["O", 0.1464, 0.342, 0.2343], ["Nb", 0.5962, 0.5867, 0.9059], ["Si", 0.3469, 0.4618, 0.4419], ["Si", 0.217, 0.1841, 0.8394], ["O", 0.6745, 0.208, 0.0154], ["O", 0.6735, 0.5915, 0.2948], ["Nb", 0.0728, 0.6135, 0.3963], ["O", 0.1019, 0.4984, 0.8208], ["O", 0.4409, 0.6282, 0.9563], ["Si", 0.2631, 0.8095, 0.3947], ["Si", 0.9878, 0.2818, 0.7335], ["Nb", 0.4937, 0.6424, 0.3052], ["Si", 0.0466, 0.5116, 0.6568], ["O", 0.7484, 0.9998, 0.6369], ["O", 0.0549, 0.8875, 0.0134], ["O", 0.617, 0.8793, 0.0804], ["O", 0.8569, 0.809, 0.5114], ["O", 0.6706, 0.0528, 0.2506], ["O", 0.2369, 0.9122, 0.6848], ["O", 0.6377, 0.9775, 0.8148], ["O", 0.2393, 0.1197, 0.9626], ["O", 0.697, 0.3429, 0.1958], ["O", 0.543, 0.4057, 0.9198], ["Si", 0.351, 0.5971, 0.0534], ["Nb", 0.7699, 0.7274, 0.3867], ["O", 0.9807, 0.6592, 0.9436], ["O", 0.3239, 0.5075, 0.7932], ["Si", 0.2321, 0.4515, 0.8766], ["O", 0.7198, 0.6321, 0.526], ["O", 0.9245, 0.5655, 0.717], ["O", 0.3664, 0.4883, 0.5786], ["O", 0.2591, 0.314, 0.8629], ["O", 0.586, 0.7805, 0.3626], ["O", 0.8933, 0.1875, 0.2451], ["O", 0.2346, 0.1303, 0.4927], ["O", 0.2709, 0.495, 0.0067], ["O", 0.0539, 0.3695, 0.651], ["O", 0.258, 0.1354, 0.2339], ["O", 0.4171, 0.8624, 0.8265], ["O", 0.8775, 0.489, 0.0761], ["O", 0.9053, 0.651, 0.3359], ["O", 0.4269, 0.5639, 0.1737], ["O", 0.9672, 0.8662, 0.7667], ["O", 0.21, 0.7621, 0.8483], ["Nb", 0.8353, 0.8599, 0.6623], ["Nb", 0.5502, 0.9052, 0.9176], ["O", 0.5427, 0.1909, 0.7937], ["O", 0.7704, 0.5443, 0.8652], ["O", 0.1624, 0.5872, 0.6379], ["O", 0.7521, 0.7478, 0.716], ["Nb", 0.609, 0.094, 0.6824], ["O", 0.6194, 0.7425, 0.9068], ["Nb", 0.9367, 0.5049, 0.9041], ["Nb", 0.0539, 0.7943, 0.8999], ["O", 0.4205, 0.2356, 0.0674], ["Nb", 0.0385, 0.4467, 0.1625], ["O", 0.1396, 0.7544, 0.4337], ["O", 0.8896, 0.218, 0.6542], ["O", 0.4787, 0.0386, 0.6018], ["O", 0.0646, 0.4193, 0.0085], ["Nb", 0.7469, 0.4815, 0.184], ["O", 0.466, 0.5033, 0.3865], ["O", 0.2353, 0.853, 0.2623], ["O", 0.4596, 0.0142, 0.2143], ["Si", 0.3033, 0.8079, 0.7612], ["O", 0.5908, 0.5705, 0.7343]]}, "run_times": ["r²SCAN and HSE06 on the channel in our DFT code, 2 runs (3 to 12 atoms): 17 to 235 s each on 16 vCPUs (AMD EPYC, Intel Xeon).", "melt and quench of the film with PET-MAD, 16 runs (154 atoms): 963 to 2,609 s each on 4 vCPUs (AMD EPYC, Intel Xeon).", "relaxation of the sheet on the film with PET-MAD and D3, 16 runs (190 atoms): 459 to 737 s each on 4 vCPUs (AMD EPYC).", "r²SCAN+rVV10 relaxation of the stack in our DFT code, 16 runs (190 atoms): 121 to 253 s each on 16 vCPUs (AMD EPYC, Intel Xeon).", "melt, quench and vibrations of the glass with PET-MAD, on its energy's gradient, 6 runs (99 atoms): 3,130 to 3,443 s each on 4 vCPUs (AMD EPYC).", "r²SCAN relaxation of the glass in our DFT code, 6 runs (99 atoms): 164 to 548 s each on 16 vCPUs (AMD EPYC, Intel Xeon).", "levels of the glass in our DFT code, once with HSE06 and twice with dielectric-dependent PBE0, 6 runs (99 atoms): 202 to 544 s each on 16 vCPUs (AMD EPYC, Intel Xeon)."]}